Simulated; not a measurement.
{"formula": "PtP2", "space_group": "Pa-3", "property": "doping limits", "method": {"name": "r²SCAN supercells of the charged native defects, at one k-point, corrected for their size, and set against HSE06's band edges", "program": "VASP 6.6.1, with our DFT code for the band edges and the permittivity, and pydefect 0.10.1 for the correction", "known_error": "Where two crystals' limits differed by 0.75 eV or more, the one with the lower value had reached the higher measured carrier density in 26 of 26 p-type pairs, mostly against three oxides, and 36 of 47 n-type ones, and in wide gaps the limits can be too hopeful by 0.7 eV or more."}, "notes": ["A limit is the Fermi level at which the first of these native defects costs nothing, and says nothing of whether a dopant dissolves or is shallow.", "The remaining notes are on the crystal's structure and ground state.", "The gap in r²SCAN is typically 20 to 30% too narrow, by our tests."], "caution": "The crystal's structure or ground state is in some doubt; see the notes after the results.", "values": {"host_band_gap_eV": 1.68, "p_type_limit_above_valence_band_eV": -1.23, "n_type_limit_below_conduction_band_eV": -0.6, "growth_for_these_limits": "the best for each doping"}, "structure": {"cell": {"a": 5.725}, "sites": [["Pt", "4a", 0, 0, 0], ["P", "8c", 0.39, 0.39, 0.39]], "relaxed_in": "r²SCAN", "starting_structure": "a measured one from the Crystallography Open Database"}, "ground_state": {"method": "r²SCAN", "program": "our DFT code", "energy_above_hull_meV_per_atom": 0, "magnetic_order": "none"}, "notes_on_the_results": {"notes": ["The limits are from vacancies of Pt and P; the vacancy of a whole P₂ group; interstitial Pt and P; the antisites Pt on P and P on Pt. Net charges are in brackets, with any spin. The elements' usual charges are no guide here, so each is taken with its electrons paired at growing charges of both signs, up to one that is too great for it, and beyond 4 only as far as its ions' full charges lead. Unpaired electrons are tried where one of those states has a level for them. A listed state needn't be the defect's stable one anywhere in the gap, and at a high charge may include carriers that the host traps beside it. A defect that rebuilds its bonds in a way that wasn't calculated may cost less, which would make a limit too hopeful. No group was calculated as an interstitial. The supercell has 48 atoms, and its images lie 9.9 Å apart. There, at one mean-value k-point, away from Γ, VASP relaxed 104 defect structures with PBEsol, and then, with r²SCAN, each defect's best at each charge that it held. A relaxation stops, often at its first step in the second functional, once it is predicted to gain under 4 meV more in the first or 8 meV in the second, and that gain is counted. One that runs out of steps may have up to 50 meV left. The size correction (after Kumagai and Oba) uses a static permittivity of 19.9.", "Aligned by the mean electrostatic potential, HSE06's valence-band top lies 0.25 eV below r²SCAN's, and its conduction-band bottom 0.11 eV above r²SCAN's, whose gap is 1.32 eV with the supercell's settings. These values leave out spin–orbit coupling, which hardly changes the ground state's gap. The chemical potentials are bounded by the crystal's competing phases, calculated in our DFT code with r²SCAN at 0 K. Any lower form of its own formula is ignored.", "p-type limit: −1.23 eV, counted from the valence-band top into the gap, and so inside the band. Only with the Fermi level there would the P vacancy (3+) and P on Pt (4+, spin 1/2) cost nothing. This is in the growth that favours p-type doping most, with chemical potentials, counted from the elements at 0 K, of −0.60 eV for Pt and −0.89 eV for P.", "In that growth, with the Fermi level at the valence-band top, the formation energies, in the order in which the donors would pin it, are 3.68 eV for the P vacancy (3+), 4.91 eV for P on Pt (4+, spin 1/2), 4.01 eV for P on Pt (3+), 5.56 eV for interstitial Pt (4+), 5.77 eV for interstitial P (4+, spin 1/2), 3.04 eV for the P vacancy (2+, spin 1/2), 7.81 eV for the Pt vacancy (5+, spin 1/2), 3.29 eV for P on Pt (2+, spin 1/2), 5.31 eV for interstitial Pt (3+, spin 1/2), 7.16 eV for the Pt vacancy (4+, spin 1), 5.46 eV for interstitial P (3+), 1.87 eV for Pt on P (+), 6.69 eV for the Pt vacancy (3+, spin 1/2), 2.55 eV for the P vacancy (+), 5.47 eV for interstitial Pt (2+, spin 1), 2.78 eV for P on Pt (+), 5.74 eV for interstitial P (2+, spin 1/2), 6.26 eV for the Pt vacancy (2+), 5.84 eV for interstitial Pt (+, spin 1/2), 6.06 eV for interstitial P (+) and 6.31 eV for the Pt vacancy (+, spin 3/2). Where a defect costs more at a greater charge, by these energies it never takes that charge with the Fermi level in the gap. Around the P vacancy (3+), its nearest P (at first 2.18 Å away) moves about 0.2 Å outwards, and its 3 nearest Pt (at first 2.40 Å away) move about 0.15 Å outwards.", "n-type limit: −0.60 eV, counted from the conduction-band bottom into the gap, and so inside the band. Only with the Fermi level there would the Pt vacancy (4−) and the P vacancy (4−, spin 1/2) cost nothing. This is in the growth that favours n-type doping most, with chemical potentials, counted from the elements at 0 K, of −1.87 eV for Pt and −0.26 eV for P.", "In that growth, with the Fermi level at the conduction-band bottom, the formation energies, in the order in which the acceptors would pin it, are 2.38 eV for the Pt vacancy (4−), 2.38 eV for the P vacancy (4−, spin 1/2), 2.83 eV for the P₂ vacancy (4−), 2.21 eV for the P vacancy (3−, spin 1), 2.71 eV for the Pt vacancy (3−, spin 1/2), 4.86 eV for Pt on P (4−, spin 1/2), 2.45 eV for the P vacancy (2−, spin 1/2), 4.42 eV for Pt on P (3−, spin 1), 3.30 eV for the Pt vacancy (2−, spin 1), 3.39 eV for the P₂ vacancy (2−), 7.63 eV for interstitial Pt (4−), 1.96 eV for P on Pt (−), 4.28 eV for Pt on P (2−, spin 1/2), 2.95 eV for the P vacancy (−), 6.57 eV for interstitial Pt (2−), 4.14 eV for the Pt vacancy (−, spin 1/2), 4.22 eV for Pt on P (−), 4.26 eV for the P₂ vacancy (−, spin 1/2), 6.10 eV for interstitial P (−) and 6.90 eV for interstitial Pt (−, spin 1/2). Where a defect costs more at a greater charge, by these energies it never takes that charge with the Fermi level in the gap. Around the Pt vacancy (4−), its 6 nearest P (at first 2.40 Å away) move about 0.1 Å inwards.", "The P₂ vacancy (2+), the P₂ vacancy (+), Pt on P (3+), Pt on P (5+), Pt on P (4+) and Pt on P (2+) are left out, since each doesn't hold that charge here, and takes electrons from the valence band or from distant atoms. The P₂ vacancy (3−), interstitial Pt (3−), interstitial P (3−), interstitial P (2−), P on Pt (3−) and P on Pt (2−) are left out, since each doesn't hold that charge here, and gives electrons to the conduction band or to distant atoms. Whether a defect holds a charge was tested only in PBEsol or r²SCAN, so a state that is left out might be held with the Fermi level between r²SCAN's band edge and HSE06's. Both limits lie beyond r²SCAN's own band edges, so such a state could pin the Fermi level sooner. A hole or an electron in a wide orbital that is made of a band's own states is taken to move with that band's edge from r²SCAN to HSE06. The formation energies above include that change, which is 0.25 eV for the Pt vacancy (4+, spin 1), 0.25 eV for the Pt vacancy (3+, spin 1/2), 0.51 eV for the Pt vacancy (5+, spin 1/2), 0.51 eV for the P vacancy (3+), 0.25 eV for the P vacancy (2+, spin 1/2), 0.51 eV for P on Pt (3+), 0.25 eV for P on Pt (2+, spin 1/2), 0.76 eV for P on Pt (4+, spin 1/2), 0.11 eV for the P vacancy (4−, spin 1/2), 0.22 eV for interstitial Pt (4−), 0.33 eV for Pt on P (3−, spin 1), 0.22 eV for Pt on P (2−, spin 1/2), 0.55 eV for Pt on P (4−, spin 1/2) and 0.22 eV for P on Pt (−). Far inside a band, a charge state that wasn't calculated can form first. So may one that the defect doesn't hold at the band's edge. Such a limit can therefore be too hopeful, by up to about 1 eV.", "The remaining notes are on the crystal's structure and ground state.", "Learned potentials relaxed some other structures of this formula and put them higher, and DFT didn't calculate them, so one may still be lower."]}, "run_times": {"this_property": ["Our DFT code, r²SCAN single point (12 atoms, 54 k-points): 6 s on 4 vCPUs (AMD EPYC).", "Our DFT code, HSE06 single point with band energies (12 atoms, 5×5×5 k-mesh, bands at 4 k-points): 63 s on 16 vCPUs (AMD EPYC).", "Our DFT code, r²SCAN single point with band energies (12 atoms, 5×5×5 k-mesh, bands at 4 k-points): 5 s on 4 vCPUs (AMD EPYC).", "Our DFT code, r²SCAN DFPT Γ-point phonons, permittivity and Born charges with their ground state (12 atoms, 5×5×5 k-mesh, 8×8×8 k-mesh for the density and further k-points of its own for the field's response): 48 s on 16 vCPUs (AMD EPYC).", "pydefect, finite-size charge corrections, 160 runs: 2 to 4 s each on 4 vCPUs, summing to 5.6 min.", "Its runs, timed or not, include those on the perfect crystal, and any on an element, but not those behind its hull of competing phases."]}}